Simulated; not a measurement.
{"series": "recombinative desorption, as the crystal changes (reaction: Cl* + H* → HCl(g); face: (111)A-2×2; cover of the other sites: none; site: two bonded surface atoms)", "what_changes": "the crystal", "about": "These values are gathered from the members' own records, and the series may have further members that aren't given here. A pair of members is compared in the methods that have both. The methods disagree on it if two put it in opposite orders, each by more than any stated margin, and it's otherwise too close to tell if one is within that margin. Signs are counted likewise. A percentage is null where the mean size is within the margin. Agreement between methods doesn't show that they're right.", "quantities": [{"quantity": "the barrier from the lowest earlier minimum on the surface to the saddle, in eV", "methods_and_checks": ["Plane-wave PAW DFT on slabs in the DFT code, with no zero-point terms. A learned potential proposed the structures, r²SCAN+rVV10 converged them, and any other method is a single point on those. This sort of step missed our check against measurements. Against 6 measured barriers to the desorption of H₂ from Si, Ge and diamond, and of HCl and HBr from Ge, with zero-point terms added and the lowest of our mechanisms for each, r²SCAN+rVV10 was off by 0.33 eV on average (15% of their mean size), and too high in 4. On the same structures the error was 0.34 eV (15%) in HSE06-D3(BJ), 0.43 eV (19%) in rev-vdW-DF2, 0.49 eV (21%) in RPBE. Of 8 differences over 0.3 eV between those cases, r²SCAN+rVV10 had the right sign in 8, and was off by 0.63 eV (39%) on average. Most of the references rest on desorption peaks with an assumed prefactor, and are uncertain by about 15%. The largest misses, on diamond, are each for one mechanism. RPBE has no dispersion term, so can put a state that dispersion binds, as it does a large adsorbed molecule, far too high. The methods' agreement is therefore also counted without it."], "members": [{"member": "GaAs, at two bonded surface atoms (Ga–Cl and As–H)", "r²SCAN+rVV10": 1.12, "HSE06-D3(BJ)": 1.18, "rev-vdW-DF2": 0.95, "RPBE": 1.02, "ωB97M-V": 1.37}, {"member": "InP, at two bonded surface atoms (In–Cl and P–H)", "r²SCAN+rVV10": 1.19, "HSE06-D3(BJ)": 1.26, "rev-vdW-DF2": 1.06, "RPBE": 1.16, "ωB97M-V": 1.46}], "agreement": {"margin": 0.03, "all methods but RPBE": {"on_each_member's_sign": {"agree": 2, "disagree": 0}, "on_each_pair's_order": {"agree": 1, "disagree": 0}}, "all methods": {"on_each_member's_sign": {"agree": 2, "disagree": 0}, "on_each_pair's_order": {"agree": 1, "disagree": 0}}, "HSE06-D3(BJ) against r²SCAN+rVV10": {"on_each_member's_sign": {"agree": 2, "disagree": 0}, "on_each_pair's_order": {"agree": 1, "disagree": 0}, "mean_difference": 0.065, "mean_absolute_difference_as_percent_of_the_mean_size": 5.6, "mean_absolute_difference_in_changes_between_members_as_percent_of_their_mean_size": 14.3}, "rev-vdW-DF2 against r²SCAN+rVV10": {"on_each_member's_sign": {"agree": 2, "disagree": 0}, "on_each_pair's_order": {"agree": 1, "disagree": 0}, "mean_difference": -0.15, "mean_absolute_difference_as_percent_of_the_mean_size": 13.0, "mean_absolute_difference_in_changes_between_members_as_percent_of_their_mean_size": 57.1}, "ωB97M-V against r²SCAN+rVV10": {"on_each_member's_sign": {"agree": 2, "disagree": 0}, "on_each_pair's_order": {"agree": 1, "disagree": 0}, "mean_difference": 0.26, "mean_absolute_difference_as_percent_of_the_mean_size": 22.5, "mean_absolute_difference_in_changes_between_members_as_percent_of_their_mean_size": 28.6}, "RPBE against r²SCAN+rVV10": {"on_each_member's_sign": {"agree": 2, "disagree": 0}, "on_each_pair's_order": {"agree": 1, "disagree": 0}, "mean_difference": -0.065, "mean_absolute_difference_as_percent_of_the_mean_size": 5.6, "mean_absolute_difference_in_changes_between_members_as_percent_of_their_mean_size": 100.0}}}, {"quantity": "the largest rise on the whole way from the reactants to the products, any desorption included, in eV", "methods_and_checks": ["Plane-wave PAW DFT on slabs in the DFT code, with no zero-point terms. A learned potential proposed the structures, r²SCAN+rVV10 converged them, and any other method is a single point on those. This sort of step missed our check against measurements. Against 6 measured barriers to the desorption of H₂ from Si, Ge and diamond, and of HCl and HBr from Ge, with zero-point terms added and the lowest of our mechanisms for each, r²SCAN+rVV10 was off by 0.33 eV on average (15% of their mean size), and too high in 4. On the same structures the error was 0.34 eV (15%) in HSE06-D3(BJ), 0.43 eV (19%) in rev-vdW-DF2, 0.49 eV (21%) in RPBE. Of 8 differences over 0.3 eV between those cases, r²SCAN+rVV10 had the right sign in 8, and was off by 0.63 eV (39%) on average. Most of the references rest on desorption peaks with an assumed prefactor, and are uncertain by about 15%. The largest misses, on diamond, are each for one mechanism. RPBE has no dispersion term, so can put a state that dispersion binds, as it does a large adsorbed molecule, far too high. The methods' agreement is therefore also counted without it."], "members": [{"member": "GaAs, at two bonded surface atoms (Ga–Cl and As–H)", "r²SCAN+rVV10": 1.12, "HSE06-D3(BJ)": 1.18, "rev-vdW-DF2": 0.95, "RPBE": 1.02, "ωB97M-V": 1.37}, {"member": "InP, at two bonded surface atoms (In–Cl and P–H)", "r²SCAN+rVV10": 1.46, "HSE06-D3(BJ)": 1.48, "rev-vdW-DF2": 1.23, "RPBE": 1.16, "ωB97M-V": 1.47}], "agreement": {"margin": 0.03, "all methods but RPBE": {"on_each_member's_sign": {"agree": 2, "disagree": 0}, "on_each_pair's_order": {"agree": 1, "disagree": 0}}, "all methods": {"on_each_member's_sign": {"agree": 2, "disagree": 0}, "on_each_pair's_order": {"agree": 1, "disagree": 0}}, "HSE06-D3(BJ) against r²SCAN+rVV10": {"on_each_member's_sign": {"agree": 2, "disagree": 0}, "on_each_pair's_order": {"agree": 1, "disagree": 0}, "mean_difference": 0.04, "mean_absolute_difference_as_percent_of_the_mean_size": 3.1, "mean_absolute_difference_in_changes_between_members_as_percent_of_their_mean_size": 11.8}, "rev-vdW-DF2 against r²SCAN+rVV10": {"on_each_member's_sign": {"agree": 2, "disagree": 0}, "on_each_pair's_order": {"agree": 1, "disagree": 0}, "mean_difference": -0.2, "mean_absolute_difference_as_percent_of_the_mean_size": 15.5, "mean_absolute_difference_in_changes_between_members_as_percent_of_their_mean_size": 17.6}, "ωB97M-V against r²SCAN+rVV10": {"on_each_member's_sign": {"agree": 2, "disagree": 0}, "on_each_pair's_order": {"agree": 1, "disagree": 0}, "mean_difference": 0.13, "mean_absolute_difference_as_percent_of_the_mean_size": 10.1, "mean_absolute_difference_in_changes_between_members_as_percent_of_their_mean_size": 70.6}, "RPBE against r²SCAN+rVV10": {"on_each_member's_sign": {"agree": 2, "disagree": 0}, "on_each_pair's_order": {"agree": 1, "disagree": 0}, "mean_difference": -0.2, "mean_absolute_difference_as_percent_of_the_mean_size": 15.5, "mean_absolute_difference_in_changes_between_members_as_percent_of_their_mean_size": 58.8}}}, {"quantity": "the reaction energy, in eV", "methods_and_checks": ["Plane-wave PAW DFT on slabs in the DFT code, with no zero-point terms. A learned potential proposed the structures, r²SCAN+rVV10 converged them, and any other method is a single point on those. This sort of step missed our check against measurements. Against 6 measured barriers to the desorption of H₂ from Si, Ge and diamond, and of HCl and HBr from Ge, with zero-point terms added and the lowest of our mechanisms for each, r²SCAN+rVV10 was off by 0.33 eV on average (15% of their mean size), and too high in 4. On the same structures the error was 0.34 eV (15%) in HSE06-D3(BJ), 0.43 eV (19%) in rev-vdW-DF2, 0.49 eV (21%) in RPBE. Of 8 differences over 0.3 eV between those cases, r²SCAN+rVV10 had the right sign in 8, and was off by 0.63 eV (39%) on average. Most of the references rest on desorption peaks with an assumed prefactor, and are uncertain by about 15%. The largest misses, on diamond, are each for one mechanism. RPBE has no dispersion term, so can put a state that dispersion binds, as it does a large adsorbed molecule, far too high. The methods' agreement is therefore also counted without it."], "members": [{"member": "GaAs, at two bonded surface atoms (Ga–Cl and As–H)", "r²SCAN+rVV10": 1.11, "HSE06-D3(BJ)": 1.12, "rev-vdW-DF2": 0.85, "RPBE": 0.57, "ωB97M-V": 1.09}, {"member": "InP, at two bonded surface atoms (In–Cl and P–H)", "r²SCAN+rVV10": 1.46, "HSE06-D3(BJ)": 1.48, "rev-vdW-DF2": 1.23, "RPBE": 1.03, "ωB97M-V": 1.47}], "agreement": {"margin": 0.03, "all methods but RPBE": {"on_each_member's_sign": {"agree": 2, "disagree": 0}, "on_each_pair's_order": {"agree": 1, "disagree": 0}}, "all methods": {"on_each_member's_sign": {"agree": 2, "disagree": 0}, "on_each_pair's_order": {"agree": 1, "disagree": 0}}, "HSE06-D3(BJ) against r²SCAN+rVV10": {"on_each_member's_sign": {"agree": 2, "disagree": 0}, "on_each_pair's_order": {"agree": 1, "disagree": 0}, "mean_difference": 0.015, "mean_absolute_difference_as_percent_of_the_mean_size": 1.2, "mean_absolute_difference_in_changes_between_members_as_percent_of_their_mean_size": 2.9}, "rev-vdW-DF2 against r²SCAN+rVV10": {"on_each_member's_sign": {"agree": 2, "disagree": 0}, "on_each_pair's_order": {"agree": 1, "disagree": 0}, "mean_difference": -0.245, "mean_absolute_difference_as_percent_of_the_mean_size": 19.1, "mean_absolute_difference_in_changes_between_members_as_percent_of_their_mean_size": 8.6}, "ωB97M-V against r²SCAN+rVV10": {"on_each_member's_sign": {"agree": 2, "disagree": 0}, "on_each_pair's_order": {"agree": 1, "disagree": 0}, "mean_difference": -0.005, "mean_absolute_difference_as_percent_of_the_mean_size": 1.2, "mean_absolute_difference_in_changes_between_members_as_percent_of_their_mean_size": 8.6}, "RPBE against r²SCAN+rVV10": {"on_each_member's_sign": {"agree": 2, "disagree": 0}, "on_each_pair's_order": {"agree": 1, "disagree": 0}, "mean_difference": -0.485, "mean_absolute_difference_as_percent_of_the_mean_size": 37.7, "mean_absolute_difference_in_changes_between_members_as_percent_of_their_mean_size": 31.4}}}]}